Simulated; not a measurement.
{"formula": "Sr2CaBN3", "space_group": "P4/mmm", "property": "band gap under pressure", "method": {"name": "r²SCAN, from cells of slightly less and more volume with the shape and atoms relaxed, at 0 K", "program": "dft", "known_error": "In our tests of r²SCAN on nine mostly stiff crystals without moments, the gap's dE/d ln V was on average 1.0 eV from the measured one and its dE/dP 7 meV per GPa, though a soft crystal's error per GPa can be many times that."}, "notes": ["The remaining notes are on the crystal's structure and ground state.", "The gap in r²SCAN is typically 20 to 30% too narrow, by our tests."], "structure": {"cell": {"a": 3.716, "c": 8.379}, "sites": [["Sr", "2g", 0, 0, 0.2849], ["Ca", "1c", 0.5, 0.5, 0], ["B", "1d", 0.5, 0.5, 0.5], ["N", "1a", 0, 0, 0], ["N", "2h", 0.5, 0.5, 0.3392]], "relaxed_in": "r²SCAN", "starting_structure": "a calculated one, made by putting other elements into a structure from the Materials Project or the Crystallography Open Database and relaxing it with the learned potential PET-OMat"}, "values": {"gap_slope_with_pressure_meV_per_GPa": 34.4, "gap_slope_with_log_volume_eV": -2.59, "least_direct_gap_slope_with_log_volume_eV": -2.66, "hydrostatic_bulk_modulus_GPa": 75.1}, "ground_state": {"method": "r²SCAN", "program": "dft", "energy_above_hull_meV_per_atom": 18, "band_gap_eV": 1.24, "magnetic_order": "none"}, "notes_on_the_results": {"notes": ["With 2% less and more volume (steps of 0.02 in ln V), and the shape and atoms relaxed, the pressure changes by +1.57 and −1.44 GPa, which is a bulk modulus of 75.1 GPa. Each 1% of volume changes a by 0.27% and c by 0.45%.", "The r²SCAN gap changes by +54 meV when squeezed and by −50 meV when stretched, so dE/d ln V is −2.59 eV and dE/dP is 34.4 meV per GPa.", "The least direct gap changes by +55 meV when squeezed and by −51 meV when stretched, so its dE/d ln V is −2.66 eV and its dE/dP is 35.4 meV per GPa."]}, "run_times": {"this_property": ["r²SCAN relaxation in a fixed cell, 5 runs (7 atoms, 294 k-points): from 8 s (1 step) to 13 s (4 steps) on 4 vCPUs (AMD EPYC), summing to 53 s.", "r²SCAN single point with band energies, 3 runs (7 atoms, 72 k-points): from 7 s to 8 s (both of those: bands at 44 k-points) on 4 vCPUs (AMD EPYC), summing to 22 s.", "Together these used 5.0 vCPU-minutes."]}}